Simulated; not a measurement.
{"material": "amorphous Sb₃₃Te₄₂Se₂₅", "family": "infrared chalcogenide glasses", "design": {"base": "Te", "second": "Sb", "second_percent": 33, "third": "Se", "third_percent": 25, "fourth": null, "fourth_percent": 0}, "nominal_atomic_percent": {"Sb": 33.0, "Se": 25.0, "Te": 42.0}, "method": "A learned potential (a NEP) cooled 6 melts of about 101 atoms (starting temperature 1200 K) at 0.7 to 2.1 K/ps, under 0.3 GPa, and another, PET-MAD, annealed them. r²SCAN+rVV10 then relaxed each glass's atoms and volume at 0 K. The melts were cooled under a load, which was chosen to bring six trial glasses near their measured densities. So fast a quench leaves more disorder than a real glass has, and the composition may really crystallise or unmix. The cells were relaxed in r²SCAN+rVV10 at one k-point, without spin, first by VASP and then more tightly by our DFT code, which moved a cell's atoms by up to 0.73 Å. The density, the neighbours, the spectrum and HSE06's levels are our DFT code's, of the cells as it left them. The moduli, the formation energy and any dielectric constant are VASP's, of the cells as VASP had left them. A cell counts as relaxed if no force is over 0.15 eV/Å. A learned potential proposes how the ions follow a strain or a field, and directions in which it slides are pinned. That can leave one cell's modulus a fifth too high. The moduli are Voigt's averages, an upper bound. Neighbours are counted within 0.4 Å of the sum of their covalent radii but not across four-membered rings, and their means are over the atoms. The mean bond length averages each kind of bond's median. The formation energy is from the elements' crystals and molecules, whose runs had their own cutoff and k-meshes, with no correction. The electrons' responses are plain r²SCAN's. The spectrum is our DFT code's, of independent electrons on a 2×2×2 mesh, with the empty bands raised by HSE06's shift. Tauc's line is fitted where α is 100,000 to 400,000 per cm. The index is at 1550 nm, from that spectrum alone. The index leaves out the defects' absorption, below the Tauc gap or under 0.25 eV in r²SCAN. From that cut up to the foot of the range of Tauc's fit, or to 0.2 eV above the cut if that is higher, ε₂ is capped by a curve of Tauc's form, (1 − cut/E)², which is scaled to meet the spectrum there, so that ε₂ falls to zero with no step. That shape is a choice. The index's standard error holds the cut and the cap still. A nearly gapless cell's index can be a fifth from the others'. The gap between a cell's HSE06 levels is left out where its gap at Γ in r²SCAN+rVV10 is under 0.25 eV, as such a cell may have a lower state with spin. In plain r²SCAN the mean gap of the cells whose HSE06 gaps are given is 0.52 eV at Γ, but 0.35 eV on the spectrum's mesh, so a gap at Γ can overstate a cell's band gap.", "check_against_measurements": {"summary": "Against measurements on chalcogenide films and glasses, this method's mean error, and its root-mean-square error in a change, were: density 3% low and 4% (32 cases, and 1 with no value); Young's modulus 14% low and 20% (32 cases); index 7% high and 11% (18 cases); dielectric constant κ 4% high and 24% (8 cases, and 2 with no value); Tauc gap 22% low and 29% (27 cases). Over amorphous materials of all sorts, they were 1% high and 2% for 50 bond lengths, and 1% high and 13% for 53 coordination numbers. Between like materials the Tauc gap did no better than predicting no change. There were too few cases to judge dielectric constant κ. No formation energy or thermal conductivity was compared. The check didn't have the cap on the spectrum, or our DFT code's relaxation, spectra and levels, so the errors with those are untested.", "properties": {"density": {"bar": "met", "least_change_taken_as_resolved": "10%"}, "Young's modulus": {"bar": "missed, with an error in a change of 20%, against a bar of 13% and 44% for predicting no change", "least_change_taken_as_resolved": "22%"}, "refractive index": {"bar": "missed, with an error in a change of 11%, against a bar of 3.5% and 22% for predicting no change", "least_change_taken_as_resolved": "13%"}, "mean bond length": {"bar": "missed, with an error in a change of 2.7% among films, against a bar of 2% and 22% for predicting no change", "least_change_taken_as_resolved": "4%"}, "mean coordination number": {"bar": "missed, with an error in a change of 13% (15% among films), against a bar of 10% and 69% for predicting no change", "least_change_taken_as_resolved": "17%"}}, "failed": {"Tauc gap, between like materials": "an error in a change of 29%, against a bar of 9% and 24% for predicting no change"}}, "caution": "Some of these results are doubtful; see the notes after them.", "density_g_per_cm3": {"mean": 5.619, "standard_error": 0.011, "cells": 5}, "youngs_modulus_gpa": null, "refractive_index": {"mean": 4.26, "standard_error": 0.019, "cells": 5}, "tauc_gap_ev": {"mean": 0.804, "standard_error": 0.033, "cells": 5}, "mean_coordination": {"mean": 2.577, "standard_error": 0.012, "cells": 5}, "mean_bond_length_angstrom": {"mean": 2.782, "standard_error": 0.004, "cells": 5}, "formation_energy_ev_per_atom": {"mean": -0.058, "standard_error": 0.002, "cells": 5}, "reuss_lower_bound_on_youngs_modulus_gpa": null, "neighbours": {"Sb": {"Sb": {"number": 0.036, "median_distance_angstrom": 2.882}, "Se": {"number": 1.572, "median_distance_angstrom": 2.647}, "Te": {"number": 1.741, "median_distance_angstrom": 2.907}}, "Se": {"Sb": {"number": 2.071, "median_distance_angstrom": 2.647}, "Te": {"number": 0.103, "median_distance_angstrom": 2.602}}, "Te": {"Sb": {"number": 1.37, "median_distance_angstrom": 2.907}, "Se": {"number": 0.062, "median_distance_angstrom": 2.602}, "Te": {"number": 0.777, "median_distance_angstrom": 2.798}}}, "spectrum": {"note": "Near and below the gap it includes the defect states that so fast a quench leaves. There one cell's transition can dominate, and so coarse a mesh can exaggerate it. Points that those lowest transitions dominate are left out.", "photon_energy_ev": [0.8, 1.3, 1.8, 2.3, 2.8, 3.3, 3.8], "epsilon_2": [4.227, 6.913, 13.412, 18.432, 19.152, 17.084, 14.076]}, "each_cells_hse06_gap_between_levels_at_gamma_ev": [0.417, null, null, 0.816, 0.971], "hse06_shift_of_the_spectrum_ev": 0.285, "each_cells_refractive_index": [4.215, 4.233, 4.239, 4.296, 4.315], "notes_on_the_results": {"why_null": "Values of youngs_modulus_gpa and reuss_lower_bound_on_youngs_modulus_gpa that aren't known to be sound are left out.", "remarks": ["1 of the 6 melts showed Bragg peaks at first, and ended amorphous only when cooled again, faster.", "1 of the 6 melts ended with crystallites or stacked layers, and is left out.", "Cell 1 gave no response to a field. As VASP had left it, its gap in r²SCAN is under 0.25 eV, which is too narrow for a finite field.", "Cell 2 gave no response to a field. As VASP had left it, its gap in r²SCAN is under 0.25 eV, which is too narrow for a finite field.", "Cell 4 gave no response to a field. As VASP had left it, its gap in r²SCAN is under 0.25 eV, which is too narrow for a finite field.", "HSE06's highest filled and lowest empty levels at Γ may be a defect's.", "HSE06's shift is how much further apart it puts the six levels on each side of the gap, on average, than r²SCAN does.", "Tauc's line is fitted to the cells' mean r²SCAN spectrum of independent electrons, raised by HSE06's shift, where α is 100,000 to 400,000 cm⁻¹.", "The cells that have a spectrum have a mean density of 5.619 g/cm³.", "The index depends on the place and the shape of its cut. With a linear ramp from 0.2 eV below the cut to 0.2 eV above it, in place of the cap, it would be 4.382."]}, "run_times": ["melt and quench on a learned NEP in LAMMPS, and an anneal on PET-MAD-S 1.6, 6 runs (97 to 103 atoms): 989 to 1,275 s each on 4 vCPUs (AMD EPYC).", "r²SCAN+rVV10 relaxation in our DFT code, 5 runs (97 to 103 atoms): 129 to 274 s each on 8 vCPUs (AMD EPYC).", "r²SCAN optical spectrum and HSE06 levels in our DFT code, 5 runs (97 to 103 atoms): 133 to 249 s each on 16 vCPUs (AMD EPYC, Intel Xeon)."]}